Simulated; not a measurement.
{"formula": "Y2PO", "space_group": "Pmmn", "property": "plasma frequency and Fermi velocity", "method": {"name": "r²SCAN", "program": "The DFT code and BoltzTraP2 26.3.1", "known_error": "In our tests on 28 metals, its plasma frequencies missed the measured ones by 13% in the median and were mostly too high, most of all in the magnets Fe and FeSn, at 1.7 and 2.6 times the measured."}, "notes": ["BoltzTraP2 interpolated the bands from 576 irreducible k-points. The sums over the Fermi surface are at 300 K, without spin–orbit coupling. The plasma frequency is Drude's, unscreened. All electrons are taken to have one mean free path λ, which isn't calculated. Correlations that make electrons heavier are left out."], "caution": "Some of these results are doubtful; see the notes after them.", "structure": {"origin_choice": 2, "cell": {"a": 3.783, "b": 4.139, "c": 10.218}, "sites": [["Y", "2a", 0.25, 0.25, 0.1075], ["Y", "2b", 0.25, 0.75, 0.3983], ["P", "2a", 0.25, 0.25, 0.8287], ["O", "2a", 0.25, 0.25, 0.4798]], "relaxed_in": "r²SCAN", "starting_structure": "a calculated one from the Alexandria database"}, "values": {"plasma_frequency_eV": 2.35, "rms_fermi_velocity_1e5_m_per_s": 3.81, "resistivity_times_mean_free_path_1e-16_ohm_m2": 35.4, "lowest_plasma_frequency_eV": 0.25, "highest_plasma_frequency_eV": 3.43, "resistivity_times_mean_free_path_along_best_axis_1e-16_ohm_m2": 16.2, "resistivity_times_mean_free_path_along_worst_axis_1e-16_ohm_m2": null}, "ground_state": {"method": "r²SCAN", "program": "dft", "energy_above_hull_meV_per_atom": 55, "magnetic_order": "none"}, "notes_on_the_results": {"notes": ["The plasma frequency is 3.43 eV along b, 2.18 along a and 0.25 along c, with a root mean square of 2.35. On their own k-mesh, these sums have 0.29 states per eV and atom at the Fermi level.", "The resistivity times λ is 16.2 × 10⁻¹⁶ Ω m² along b, 44.4 along a and 2700 along c, with a harmonic mean of 35.4. A product of over 999 isn't given as a value, since it is only rough, and the k-mesh's noise can make it far too low."]}, "run_times": {"this_property": ["r²SCAN single point with band energies (8 atoms, 288 k-points, bands at 90 k-points): 16 s on 4 vCPUs (AMD EPYC).", "r²SCAN single point with band energies, 4 runs (8 atoms, 288 k-points): from 6 s (bands at 231 k-points) to 10 s (bands at 320 k-points) on 16 vCPUs (AMD EPYC), summing to 33 s.", "BoltzTraP2, band interpolation and Boltzmann transport, 3 runs (8 atoms, 2 bands): from 3 s (90 irreducible k-points) to 3 s (576 irreducible k-points) on 4 vCPUs (AMD EPYC), summing to 9 s.", "Together these used 10 vCPU-minutes."]}}